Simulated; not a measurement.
{"formula": "Ba4Fe2WMoO12", "space_group": "C2", "property": "phonon spectrum", "method": {"name": "harmonic phonons by finite displacements in r²SCAN+U", "program": "The DFT code for the forces and phonopy 4.13 for the interpolation, with our own scripts for the force constants and sums", "known_error": "In our tests of r²SCAN on magnetic insulators, mostly with a U, the highest optical frequency at Γ, without any longitudinal shift, was typically 1% from the measured one and at worst 35% (17 crystals), and the entropy, which lacks the spins' part, up to 22% too low (4)."}, "notes": ["The force constants are from frozen waves at 6 distinct wavevectors, on a superlattice that is at least 11 Å across.", "The LO–TO splitting is from Born charges and ε∞ found by perturbation theory with PBEsol+U, on the crystal as relaxed in PBEsol+U, with a U of 3.5 eV on Fe, 4.38 eV on Mo and 6.2 eV on W, so the longitudinal modes and the highest frequency are less sure than the rest.", "The sums over the modes are given whether or not the crystal survives to each temperature, and leave out anharmonicity, thermal expansion and the spins' part.", "An instability between the calculated wavevectors could be missed, as could a weak one to a uniform strain.", "The Debye temperature is that of a Debye spectrum with the same mean frequency, and can lie far from the usual one, which rests on the sound waves.", "The dispersion's lines are in the reciprocal axes of the conventional cell, and run from Γ up to the wave that doubles the primitive cell. A point with * is interpolated, which is least sure for the lowest branches, and can make a real mode imaginary. At ζ = 0 the longitudinal modes have their shift for that direction.", "Wavevectors q are in the reciprocal axes of the conventional cell.", "The values leave out spin–orbit coupling.", "The remaining notes are on the crystal's structure and ground state.", "In our tests on oxides, the gap in r²SCAN with a U missed measured ones by 0.5 eV on average, and was about as often too wide as too narrow.", "r²SCAN+U can choose the wrong magnetic order, or give one to a crystal that really has none.", "With a U, an order of the d orbitals can distort a crystal far more than it really does."], "caution": "Some of these results are doubtful; see the notes after them.", "values": {"has_imaginary_modes": false, "highest_frequency_cm-1": 805, "optical_frequencies_at_gamma_cm-1": [74, 77, 89, 95, 98, 111, 114, 117, 117, 117, 125, 126, 131, 131, 132, 146, 146, 171, 173, 176, 179, 199, 202, 211, 218, 219, 223, 227, 254, 255, 266, 280, 284, 311, 312, 321, 339, 348, 406, 412, 422, 422, 422, 429, 454, 490, 490, 538, 552, 557, 562, 566, 601, 609, 709, 745, 804], "frequencies_at_zone_boundary_cm-1": {"q = (0, 0, 1/2)": [46, 48, 50, 52, 90, 95, 102, 102, 108, 109, 110, 111, 133, 134, 136, 143, 143, 144, 146, 150, 152, 153, 158, 158, 204, 205, 210, 212, 237, 242, 246, 253, 270, 270, 275, 279, 308, 312, 336, 343, 413, 414, 418, 418, 420, 428, 442, 446, 492, 495, 542, 543, 564, 566, 595, 601, 686, 713, 746, 805], "q = (1/2, 1/2, 1/2)": [74, 77, 85, 87, 88, 89, 90, 93, 96, 98, 111, 129, 131, 136, 143, 148, 151, 154, 171, 176, 176, 180, 193, 201, 208, 218, 222, 224, 226, 230, 231, 271, 279, 282, 285, 288, 329, 339, 369, 374, 386, 393, 406, 411, 429, 441, 450, 454, 489, 507, 536, 545, 555, 558, 601, 607, 684, 712, 736, 794], "q = (1, 0, 0)": [75, 77, 87, 88, 88, 90, 91, 92, 96, 99, 112, 128, 128, 138, 140, 140, 152, 161, 172, 172, 175, 180, 187, 201, 211, 217, 218, 221, 221, 227, 228, 260, 261, 282, 285, 296, 327, 339, 365, 369, 393, 394, 407, 408, 425, 438, 446, 454, 494, 501, 532, 546, 551, 577, 592, 608, 675, 711, 743, 797], "q = (1, 0, 1/2)": [77, 78, 79, 82, 90, 91, 95, 95, 99, 100, 116, 119, 132, 144, 148, 152, 155, 158, 169, 172, 175, 180, 194, 195, 201, 203, 216, 217, 226, 228, 250, 251, 280, 281, 289, 290, 333, 340, 360, 366, 390, 398, 402, 406, 435, 438, 442, 447, 502, 506, 538, 538, 557, 566, 600, 603, 684, 699, 744, 797], "q = (1/2, 1/2, 0)": [78, 79, 80, 82, 89, 91, 94, 95, 97, 98, 115, 118, 134, 145, 148, 150, 158, 168, 170, 172, 186, 188, 191, 196, 202, 203, 206, 217, 223, 230, 252, 264, 282, 285, 286, 295, 338, 342, 361, 374, 391, 398, 400, 405, 437, 441, 444, 451, 493, 514, 533, 537, 560, 572, 600, 602, 687, 706, 737, 794]}, "dispersion_cm-1": {"(ζ, 0, 0)": {"ζ = 0": [0, 0, 0, 74, 77, 89, 95, 98, 111, 114, 117, 117, 117, 125, 126, 131, 131, 141, 146, 151, 171, 173, 178, 180, 201, 202, 218, 218, 223, 227, 251, 254, 256, 266, 280, 285, 311, 321, 339, 339, 406, 412, 422, 422, 422, 425, 429, 454, 490, 492, 539, 552, 562, 563, 595, 601, 686, 709, 745, 804], "ζ = 1/2*": [50, 51, 78, 81, 90, 95, 96, 100, 102, 107, 109, 116, 134, 135, 140, 145, 149, 153, 155, 158, 162, 165, 176, 193, 203, 209, 213, 217, 225, 244, 246, 250, 272, 274, 282, 287, 316, 329, 348, 351, 397, 406, 416, 417, 422, 438, 441, 445, 493, 505, 534, 541, 561, 572, 593, 601, 693, 701, 745, 801], "ζ = 1": [75, 77, 87, 88, 88, 90, 91, 92, 96, 99, 112, 128, 128, 138, 140, 140, 152, 161, 172, 172, 175, 180, 187, 201, 211, 217, 218, 221, 221, 227, 228, 260, 261, 282, 285, 296, 327, 339, 365, 369, 393, 394, 407, 408, 425, 438, 446, 454, 494, 501, 532, 546, 551, 577, 592, 608, 675, 711, 743, 797]}, "(0, ζ, 0)": {"ζ = 0": [0, 0, 0, 74, 77, 89, 95, 98, 112, 114, 117, 117, 117, 125, 126, 131, 132, 139, 146, 151, 171, 173, 176, 179, 199, 211, 211, 219, 221, 227, 252, 255, 258, 266, 282, 284, 312, 321, 331, 348, 406, 412, 422, 422, 422, 424, 429, 454, 490, 491, 538, 552, 557, 566, 593, 609, 688, 709, 745, 804], "ζ = 1/2*": [69, 76, 85, 87, 87, 91, 91, 93, 100, 105, 115, 121, 133, 138, 138, 153, 164, 171, 172, 174, 175, 185, 187, 191, 204, 207, 215, 220, 229, 230, 248, 272, 278, 280, 295, 297, 322, 344, 371, 378, 383, 385, 397, 410, 438, 441, 446, 446, 484, 524, 533, 536, 563, 566, 591, 604, 686, 708, 737, 794], "ζ = 1": [75, 77, 87, 88, 88, 90, 91, 92, 96, 99, 112, 128, 128, 138, 140, 140, 152, 161, 172, 172, 175, 180, 187, 201, 211, 217, 218, 221, 221, 227, 228, 260, 261, 282, 285, 296, 327, 339, 365, 369, 393, 394, 407, 408, 425, 438, 446, 454, 494, 501, 532, 546, 551, 577, 592, 608, 675, 711, 743, 797]}, "(0, 0, ζ)": {"ζ = 0": [0, 0, 0, 74, 77, 89, 95, 98, 111, 114, 117, 117, 117, 125, 126, 131, 132, 143, 146, 147, 171, 173, 176, 179, 200, 202, 218, 219, 223, 227, 252, 254, 257, 266, 280, 284, 311, 316, 339, 347, 406, 409, 422, 422, 422, 422, 433, 454, 490, 490, 544, 552, 561, 563, 594, 601, 677, 714, 745, 804], "ζ = 1/4*": [25, 27, 50, 66, 69, 93, 100, 103, 110, 111, 114, 115, 126, 131, 132, 135, 136, 140, 145, 146, 162, 165, 168, 171, 201, 205, 214, 216, 230, 233, 252, 254, 259, 269, 279, 282, 310, 314, 337, 345, 409, 411, 419, 420, 421, 427, 434, 451, 491, 493, 543, 547, 563, 564, 595, 601, 682, 714, 745, 804], "ζ = 1/2": [46, 48, 50, 52, 90, 95, 102, 102, 108, 109, 110, 111, 133, 134, 136, 143, 143, 144, 146, 150, 152, 153, 158, 158, 204, 205, 210, 212, 237, 242, 246, 253, 270, 270, 275, 279, 308, 312, 336, 343, 413, 414, 418, 418, 420, 428, 442, 446, 492, 495, 542, 543, 564, 566, 595, 601, 686, 713, 746, 805]}}, "density_of_states": {"bin_width_cm-1": 50, "percent_of_modes": [1, 13, 13, 13, 11, 9, 4, 5, 11, 2, 5, 5, 2, 2, 3, 1, 0]}, "mean_frequency_cm-1": 301, "mean_frequency_by_element_cm-1": {"Ba": 106, "Fe": 197, "W": 195, "Mo": 269, "O": 395}, "debye_temperature_of_the_mean_frequency_K": 577, "widest_gap_cm-1": 60, "branch_groups": [{"branches": 36, "range_cm-1": [0, 300], "kinetic_energy_percent": {"O": 40, "Ba": 33, "Fe": 16}}, {"branches": 12, "range_cm-1": [308, 454], "kinetic_energy_percent": {"O": 85}}, {"branches": 8, "range_cm-1": [484, 609], "kinetic_energy_percent": {"O": 96}}, {"branches": 2, "range_cm-1": [669, 714], "kinetic_energy_percent": {"O": 93}}, {"branches": 1, "range_cm-1": [736, 746], "kinetic_energy_percent": {"O": 99}}, {"branches": 1, "range_cm-1": [793, 805], "kinetic_energy_percent": {"O": 100}}], "zero_point_energy_meV_per_atom": 55.9, "vibrational_free_energy_meV_per_atom": {"50 K": 56, "100 K": 53, "200 K": 41, "298 K": 21, "600 K": -80, "1000 K": -270}, "vibrational_entropy_J_per_K_mol_atoms": {"50 K": 1.9, "100 K": 6.8, "200 K": 16.3, "298 K": 23.8, "600 K": 39.3, "1000 K": 51.6}, "isochoric_heat_capacity_J_per_K_mol_atoms": {"50 K": 4.3, "100 K": 10.2, "200 K": 17.1, "298 K": 20.4, "600 K": 23.5, "1000 K": 24.4}, "isochoric_specific_heat_at_298_K_J_per_g_K": 0.359, "mean_on_site_force_constant_N_per_m": {"Ba": 107, "Fe": 138, "W": 604, "Mo": 539, "O": 177}, "rms_displacement_along_one_axis_at_298_K_Å": {"Ba": 0.08, "Fe": 0.071, "W": 0.057, "Mo": 0.059, "O": 0.087}, "rms_displacement_along_one_axis_at_0_K_Å": {"Ba": 0.036, "Fe": 0.041, "W": 0.026, "Mo": 0.031, "O": 0.059}, "rms_displacement_by_axis_at_298_K_Å": {"Ba": {"a": 0.08, "b": 0.08, "c": 0.08}, "Fe": {"a": 0.073, "b": 0.07, "c": 0.073}, "W": {"a": 0.057, "b": 0.056, "c": 0.057}, "Mo": {"a": 0.059, "b": 0.059, "c": 0.059}, "O": {"a": 0.088, "b": 0.087, "c": 0.087}}}, "structure": {"cell": {"a": 10.036, "b": 5.736, "c": 10.038, "beta": 110.34}, "sites": [["Ba", "4c", 0.1253, 0, 0.3761], ["Ba", "4c", 0.1248, 0.4944, 0.874], ["Fe", "4c", 0.2499, 0.4974, 0.2505], ["W", "2a", 0, 0.9923, 0], ["Mo", "2b", 0, 0.5016, 0.5], ["O", "4c", 0.1164, 0.5069, 0.3829], ["O", "4c", 0.1167, 0.988, 0.8831], ["O", "4c", 0.1185, 0.2245, 0.1185], ["O", "4c", 0.1187, 0.2706, 0.6182], ["O", "4c", 0.1201, 0.747, 0.6195], ["O", "4c", 0.1199, 0.7485, 0.1195]], "relaxed_in": "r²SCAN+U (U = 2.5 eV on Fe, 3 eV on W and 2.7 eV on Mo)", "starting_structure": "a calculated one from the Alexandria database"}, "ground_state": {"method": "r²SCAN+U", "program": "dft", "energy_above_hull_meV_per_atom": 0, "magnetic_order": "antiferromagnetic"}, "notes_on_the_results": {"notes": ["The optical frequencies at Γ are without the shift of the longitudinal modes, which takes none above the highest.", "The zone's boundary is listed only where a wave doubles the cell. The softest mode there has 52% of its kinetic energy on Ba, 28% on W and 13% on O, and moves the atoms mostly along a.", "The forces are those of its calculated antiferromagnetic order at 0 K.", "Its d or f orbitals are ordered, and how its modes split depends on which of their states the search found.", "The remaining notes are on the crystal's structure and ground state.", "The crystal's relaxation began in space group R-3m with 20 atoms in the primitive cell, and didn't keep that symmetry."]}, "run_times": {"this_property": ["r²SCAN+U single point, 274 runs (spin-polarised): from 94 s (40 atoms, 60 k-points) to 23 min (80 atoms, 30 k-points) on 16 vCPUs, summing to 29 h.", "PBEsol+U single point, 2 runs (40 atoms, 16 k-points, spin-polarised): 70 s to 1.8 min each on 4 vCPUs (Intel Xeon).", "PBEsol+U search for the lowest filling of the orbitals (40 atoms, 9 k-points, spin-polarised, light settings): 6.8 min on 4 vCPUs (Intel Xeon).", "PBEsol+U relaxation, 2 runs (40 atoms, spin-polarised): 75 s (16 k-points, 9 steps) and 3.6 min (80 k-points, 2 steps) on 16 vCPUs (Intel Xeon).", "PBEsol+U single point with band energies, 3 runs (40 atoms, 80 k-points, spin-polarised): from 59 s (bands at 10 k-points) to 5.4 min (bands at 72 k-points) on 16 vCPUs (Intel Xeon), summing to 8.1 min.", "PBEsol+U DFPT permittivity and Born charges with their ground state (40 atoms, 48 k-points, 64-point k-mesh for the field's response in a reduced basis, spin-polarised): 16 min on 32 vCPUs (Intel Xeon).", "phonopy, phonon spectrum and thermal properties from given force constants (20 atoms): 32 s on 4 vCPUs (Intel Xeon).", "phonopy, phonon density of states from given force constants (20 atoms): 17 s on 4 vCPUs (Intel Xeon).", "phonopy, phonon dispersion from given force constants (20 atoms): 2 s on 4 vCPUs (Intel Xeon).", "Together these used 479 vCPU-hours."]}}